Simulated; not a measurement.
{"formula": "PaHIBr", "space_group": "R3m", "property": "optical response and colour of a metal", "method": {"name": "r²SCAN+rVV10", "program": "dft", "known_error": "In our tests on 21 metals, its reflectance near 633 nm missed the measured one by 4 percentage points in the median, but by 19 to 28 in copper, TiN and AuAl₂, and in an earlier test by 38 in VN."}, "notes": ["The spectrum is that of independent particles, without local fields or spin–orbit coupling. The free electrons' damping isn't calculated, but taken as 0.1 eV. The transitions between bands are smeared by 0.1 eV, and their lifetimes, which would smooth peaks and dips, are left out.", "A reflectance is a flat surface's at normal incidence, and the colour is that of its mirror reflection in daylight. They and ε are means over polarisations. The film is free-standing and has that mean ε, and the sunlight is AM1.5G. The sphere is far smaller than the wavelength, and a value for a range is a mean over photon energy. The dip is the lowest clear local minimum from 390 to 750 nm, and its place is only rough.", "These are the figures of the magnetic order that is given, and can change much with that order. The plasma energy and colour can be far off if the moments are false. Correlation, which makes the electrons of a narrow f band heavier, is left out, so the real plasma energies are probably lower. Local fields would change ε most for light polarised perpendicular to its layers. r²SCAN+rVV10 misplaces the f levels of Pa, so the transitions from or to them are unreliable.", "The remaining notes are on the crystal's structure and ground state.", "Few compounds of Pa have been made, so a missing competing phase is likelier than usual.", "A partly filled 5f shell has several states in r²SCAN, and a calculation can end in one that is up to 0.1 eV per atom above the lowest, with another gap and another ranking of the magnetic orders. In our tests, r²SCAN's volumes for metals with moments on uranium, plutonium or americium ran from 6% too small to 15% too large.", "The ground state's moments on protactinium are the spins alone, without the orbital moments that spin–orbit coupling brings. The real moments on protactinium, and their order, may be quite different, and in many such metals they vanish.", "DFT can miss strong correlation in the 5f bands of protactinium, so the real states at the Fermi level may be quite different.", "Without a U, r²SCAN+rVV10 can turn an insulating oxide or halide with moments into a metal.", "r²SCAN+rVV10 can give a metal moments that are too large, or that the real one lacks, and can choose the wrong order."], "caution": "Some of these results are doubtful; see the notes after them.", "values": {"unscreened_plasma_energy_of_free_electrons_eV": null, "polarisation_of_plasmon_and_onset": "none, as they are those of the mean ε", "lowest_plasmon_eV": null, "interband_onset_eV": null, "reflectance_percent": {"450 nm": 15, "550 nm": 11, "633 nm": 10, "650 nm": 10}, "permittivity_at_633_nm": {"ε1": 3.3, "ε2": 1.2}, "dip_in_reflectance": {"wavelength_nm": 580, "reflectance_percent": 10}, "interband_ε2": {"0.5 eV": 9.2, "0.75 eV": 8.3, "1 eV": 14, "1.25 eV": 6.2, "1.5 eV": 1.7, "2 eV": 1.1, "3 eV": 0.5, "5 eV": 4.2}, "colour_CIELAB": {"L*": 40, "a*": -2, "b*": -9, "C*": 9}, "sunlight_absorbed_by_an_opaque_piece_percent": 76, "daylight_through_a_10_nm_film_percent": 91, "width_of_hyperbolic_range_eV": 0.16, "absorption_of_a_small_sphere_in_water_um2_per_um3": {"400 to 700 nm": 3.4, "700 to 1350 nm": 12}, "mean_interband_ε2_from_800_to_2500_nm": 8.2}, "structure": {"cell": {"a": 3.923, "c": 22.762}, "sites": [["Pa", "3a", 0, 0, 0], ["H", "3a", 0, 0, 0.3344], ["I", "3a", 0, 0, 0.7657], ["Br", "3a", 0, 0, 0.5778]], "relaxed_in": "r²SCAN+rVV10", "starting_structure": "a calculated one from the Alexandria database"}, "ground_state": {"method": "r²SCAN+rVV10", "program": "dft", "energy_above_hull_meV_per_atom": 5, "magnetic_order": "ferromagnetic", "kind_of_order_is_decided_in_this_method": false}, "notes_on_the_results": {"notes": ["In this method it is a semimetal, whose few free carriers depend on how the Fermi level is smeared. Their plasma energy comes out about 0.3 eV (0.3 across c and 0.0 along c), which is too rough to count as a value, and the plasmon gets none either.", "Up to 8 eV, the mean ε₂ of the transitions between bands has local peaks of 15 at 1.0 eV, 0.71 at 2.7 eV and 9.4 at 7.0 eV. It is already over 1 at 0.3 eV, the lowest energy that is looked at, so no onset is given. But it falls under 1 higher up. Counting only energies below 5 eV, it stays there longest from 2.06 eV, and that stretch ends at 3.73 eV.", "At 633 nm, depending on the polarisation, it reflects 8% across c and 14% along c, a contrast of 6 points.", "Between 0.5 and 5 eV, a small sphere of it in water absorbs with its most prominent peak at 1.41 eV, where its cross-section for each volume is 38 μm² per μm³ and ε is −2.9 + 2.5i for the polarisation that absorbs most. The sphere's plasmon needs ε₁ near −3.5 and a small ε₂.", "From 1.27 eV to 1.43 eV the crystal is hyperbolic: ε₁ is negative for one polarisation and positive for another, and in both larger in size than ε₂. The loss matters least at 1.36 eV, where ε is −4.4 + 3.4i across c and 5.7 + 1.4i along c. Its lower end is set by the negative ε₁, and just beyond it ε is −7.7 + 7.9i across c. Its upper end is set by the negative ε₁, and just beyond it ε is −2.1 + 2.2i across c.", "The remaining notes are on the crystal's structure and ground state.", "The magnetic order is undecided, since the lowest states are too close to rank with confidence."]}, "run_times": {"this_property": ["r²SCAN+rVV10 single point with independent-particle optics (4 atoms, 2,646 k-points, 41 empty bands, k·p interpolation between the k-points, spin-polarised): 3.4 min on 16 vCPUs (AMD EPYC)."]}}